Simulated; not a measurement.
{"formula": "Cr(O2)F2", "space_group": "C2/m", "property": "band gap", "method": {"name": "HSE06, without phonons or spin–orbit coupling", "program": "dft", "known_error": "In our tests on 44 magnetic insulators of 3d metals, HSE06 missed the measured gap, mostly an edge of absorption, by 0.7 eV on average, and was usually too wide."}, "notes": ["Whether the gap is direct is judged in the zone of the magnetic cell, which is twice as large as the crystal's primitive cell and folds its bands.", "Excitations within a partly filled d shell can absorb light far below this gap.", "The remaining notes are on the crystal's structure and ground state.", "r²SCAN+rVV10 can choose the wrong magnetic order, or give one to a crystal that really has none."], "caution": "The crystal's structure or ground state is in some doubt; see the notes after the results.", "values": {"band_gap_eV": 2.73, "gap_type": "indirect, but nearly direct", "least_direct_gap_eV": 2.75}, "structure": {"cell": {"a": 9.611, "b": 2.944, "c": 4.541, "beta": 110.57}, "sites": [["Cr", "2a", 0, 0, 0], ["O", "4i", 0.057, 0, 0.4523], ["F", "4i", 0.3671, 0, 0.9688]], "relaxed_in": "r²SCAN+rVV10", "starting_structure": "a calculated one from the Alexandria database"}, "ground_state": {"method": "r²SCAN+rVV10", "program": "dft", "energy_above_hull_meV_per_atom": 207, "band_gap_eV": 1.03, "magnetic_order": "antiferromagnetic"}, "notes_on_the_results": {"notes": ["The remaining notes are on the crystal's structure and ground state.", "The crystal's relaxation began in space group P-1 with 5 atoms in the primitive cell, and ended within 0.03 Å of the higher symmetry of space group C2/m.", "Another structure of this formula, a measured one (COD 4339750) in space group P2_1/c, lies 92 meV per atom below the crystal."]}, "run_times": {"this_property": ["HSE06 single point with band energies (10 atoms, 60 k-points, bands at 4 k-points, spin-polarised): 35 s on 16 vCPUs (Intel Xeon).", "PBEsol+U single point (10 atoms, 24 k-points, spin-polarised): 7 s on 4 vCPUs (Intel Xeon).", "PBEsol+U single point (10 atoms, 24 k-points, spin-polarised): 11 s on 16 vCPUs (Intel Xeon).", "HSE06 single point with band energies, 2 runs (10 atoms, 60 k-points, bands at 4 k-points, spin-polarised): 2.9 to 3.2 min each on 16 vCPUs (Intel Xeon).", "PBEsol+U search for the lowest filling of the orbitals (10 atoms, 24 k-points, spin-polarised, light settings): 17 s on 4 vCPUs (Intel Xeon).", "Together these used 1.9 vCPU-hours."]}}